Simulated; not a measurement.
{"formula": "Bi2S3", "space_group": "R-3c", "property": "relaxed structure and formation energy", "method": {"name": "r²SCAN+rVV10", "program": "dft", "known_error": "On compounds with a large volume per atom in our tests, it missed measured formation enthalpies by 0.06 eV per atom and volumes by 1.7% on average. Its competing phases and elements may have used one too. Put on one zero, their energies agreed within 0.13 meV per atom in nine of ten, but about one magnetic run in fifty ended in another state."}, "notes": ["A learned potential took the relaxation's first steps, and DFT finished it. No distortion of lower symmetry was looked for, except any that an order of spins or orbitals brings, so the crystal may be unstable against one.", "The values with spin–orbit coupling rest on a further run, with no atom moved. All the others leave it out. In our tests on four compounds of Pb, formation energies lay 0.12 eV per atom below measured enthalpies on average without the coupling, and 0.03 below with it.", "The hull is built from a list of measured and predicted phases of these elements, in the same method. Most of those were relaxed by a learned potential and then loosely by DFT, which in a few left the potential's cell as it was.", "Without spin–orbit coupling, which lowers free atoms of Tl, Pb, Bi and Po, the cohesive energy is too high.", "The formation energy is relative to rhombohedral Bi and orthorhombic S₈.", "Without spin–orbit coupling, the gap in r²SCAN+rVV10 of a compound of Pb, Bi or Po can be far wider than the real one, as it is in PbTe and Bi₂Te₃.", "With spin–orbit coupling a gap in r²SCAN+rVV10 is usually too narrow, so it needn't be nearer the real one than the gap without."], "structure": {"cell": {"a": 7.13, "c": 18.655}, "sites": [["Bi", "12c", 0, 0, 0.1493], ["S", "18e", 0.2929, 0, 0.25]], "relaxed_in": "r²SCAN+rVV10", "before_relaxation": {"source": "a calculated one from the Open Quantum Materials Database", "space_group": "R-3c", "cell": {"a": 7.187, "c": 18.959}, "sites": [["Bi", "12c", 0, 0, 0.1516], ["S", "18e", 0.2924, 0, 0.25]]}}, "values": {"formation_energy_eV_per_atom": -0.392, "energy_above_hull_meV_per_atom": 62, "cohesive_energy_eV_per_atom": 3.26, "band_gap_eV": 1.19, "gap_is_direct": false, "least_direct_gap_eV": 1.51, "density_g_per_cm3": 6.24, "volume_Å3_per_atom": 27.37, "magnetic_order": "none", "formation_energy_with_spin_orbit_eV_per_atom": -0.255, "band_gap_with_spin_orbit_eV": 0.65, "least_direct_gap_with_spin_orbit_eV": 0.71, "dimensions_of_bonding": 3, "is_polar": false, "nearest_neighbours_Å": {"Bi–S": 2.81}, "neighbours": {"Bi": "6 S (3 at 2.81 and 3 at 2.82 Å) [BiS₆ octahedron, angles 80 to 102°]", "S": "4 Bi (2 at 2.81 and 2 at 2.82 Å)"}, "shortest_distances_of_other_pairs_Å": {"Bi–Bi": 3.76}, "lowest_mixture_of_other_formulas": [{"formula": "Bi5S7", "space_group": "C2/m", "share_of_atoms": 0.8, "formation_energy_eV_per_atom": -0.372, "structure_is_from": "Alexandria"}, {"formula": "BiS2", "space_group": "C2/m", "share_of_atoms": 0.2, "formation_energy_eV_per_atom": -0.367, "structure_is_from": "the Materials Project"}], "energy_above_that_mixture_meV_per_atom": -21}, "measured": ["Measured on Bi2S3 (phase not stated): band gap 1.3 eV (direct, approximate).", "Measured on Bi2S3 (orthorhombic, Pnma): band gap 1.3 eV.", "Measured on Bi2S3 (Pnma): band gap 1.3 eV (298 K).", "Measured on Bi2S3 (Pnma): cohesive energy 1393.7 kJ/mol (298 K, standard enthalpy of atomisation).", "Measured on Bi2S3 (Pnma): cohesive energy 1393.7 kJ/mol, or 2.8889 eV per atom (298 K, enthalpy of atomisation at 298.15 K).", "Measured on Bi2S3 (bismuthinite, Pnma): density 6.78 g/cm³.", "Measured on Bi2S3 (bismuthinite, Pnma): density 6.81 g/cm³ (mineral, from specific gravity).", "Measured on Bi2S3 (D5_8 type, Pnma): formation enthalpy -149 kJ/mol, or -0.309 eV/atom (298 K).", "Measured on Bi2S3 (bismuthinite, Pnma): formation enthalpy -143.1 kJ/mol.", "Measured on Bi2S3 (orthorhombic, Pnma): formation enthalpy -143.1 kJ/mol (298 K).", "Measured on Bi2S3 (Pnma): smallest direct gap 1.7 eV (electrodeposited film).", "Measured on Bi2S3 (Pnma): volume 25.35 Å³/atom (diffraction).", "Measured on Bi2S3 (Pnma): volume 25.36 Å³/atom (diffraction)."], "notes_on_the_results": {"notes": ["Through its 6 S, Bi shares a face with 1 Bi, edges with 3 Bi, and corners with 9 Bi (Bi–S–Bi 117 to 133°).", "The crystal lies 62 meV per atom above another structure of this formula, a measured one (COD 9003474) in space group Pnma. That structure has a formation energy of −0.454 eV per atom and 25.0 Å³ per atom, and is listed with 20 atoms in its primitive cell. On its own mesh of k-points, that structure's gap is 1.6 eV in r²SCAN+rVV10.", "No moments survive from a start with parallel spins.", "The band gap is indirect, from a point near k = (0, 0, 0.51) to a point near k = (0.23, 0.23, 0). The least direct gap lies at a point near k = (0.07, 0, 0.57). Here k is in the reciprocal axes of the conventional cell."]}, "run_times": {"relaxation_and_ground_state": ["The learned potential PET-MAD, first guess at the structure, which DFT may not use (10 atoms): 11 s on 4 vCPUs (AMD EPYC).", "r²SCAN+rVV10 single point, 3 runs (10 atoms): from 8 s (3×3×3 k-mesh) to 11 s (50 k-points, spin-polarised) on 4 vCPUs (AMD EPYC), summing to 28 s.", "r²SCAN+rVV10 relaxation (10 atoms, 50 k-points, 5 steps): 17 s on 4 vCPUs (AMD EPYC).", "r²SCAN+rVV10 single point with band energies, 4 runs (10 atoms, 50 k-points): from 10 s (bands at 23 k-points) to 12 s (bands at 39 k-points) on 4 vCPUs (AMD EPYC), summing to 43 s.", "r²SCAN+rVV10+SOC single point with band energies, 2 runs (10 atoms, 3×3×3 k-mesh): 7 s (bands at 13 k-points) and 9 s (with a search for the band edges over many further k-points) on 16 vCPUs (AMD EPYC).", "Together these used 11 vCPU-minutes."]}}